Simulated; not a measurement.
{"formula": "AgBiMo4O14", "space_group": "I4", "property": "relaxed structure and formation energy", "method": {"name": "r²SCAN", "program": "dft", "known_error": "On oxides and halides in our tests, it missed measured formation enthalpies by 0.07 eV per atom and volumes by 1% on average. Its competing phases and elements may have used one too. Put on one zero, their energies agreed within 0.13 meV per atom in nine of ten, but about one magnetic run in fifty ended in another state."}, "notes": ["A learned potential took the relaxation's first steps, and DFT finished it. No distortion of lower symmetry was looked for, except any that an order of spins or orbitals brings, so the crystal may be unstable against one.", "The values with spin–orbit coupling rest on a further run, with no atom moved. All the others leave it out. In our tests on four compounds of Pb, formation energies lay 0.12 eV per atom below measured enthalpies on average without the coupling, and 0.03 below with it.", "The hull is built from a list of measured and predicted phases of these elements, in the same method. Most of those were relaxed by a learned potential and then loosely by DFT, which in a few left the potential's cell as it was.", "In our tests the cohesive energies of 22 transition metals missed by 0.4 eV per atom on average, and a compound carries its elements' errors in proportion.", "Without spin–orbit coupling, which lowers free atoms of Tl, Pb, Bi and Po, the cohesive energy is too high.", "A label such as O1 counts that element's sites, in the structure's order.", "The formation energy is relative to fcc Ag, rhombohedral Bi, bcc Mo and O₂ molecules.", "Our list of phases has no other structure of this formula, so none was compared.", "r²SCAN puts Cu's and Ag's filled d levels too high, so such a compound's gap is typically 0.8 to 1.5 eV too narrow, and can close.", "With spin–orbit coupling a gap in r²SCAN is usually too narrow, so it needn't be nearer the real one than the gap without."], "structure": {"cell": {"a": 8.939, "c": 8.26}, "sites": [["Ag", "2a", 0, 0, 0.0025], ["Bi", "2a", 0, 0, 0.4089], ["Mo", "8c", 0.1226, 0.3333, 0.7178], ["O", "4b", 0, 0.5, 0.1828], ["O", "8c", 0.0656, 0.2449, 0.8917], ["O", "8c", 0.1039, 0.2095, 0.5556], ["O", "8c", 0.1097, 0.8091, 0.2365]], "relaxed_in": "r²SCAN", "before_relaxation": {"source": "a calculated one from the Open Quantum Materials Database", "space_group": "I4", "cell": {"a": 8.889, "c": 8.066}, "sites": [["Ag", "2a", 0, 0, 0], ["Bi", "2a", 0, 0, 0.4122], ["Mo", "8c", 0.1242, 0.3337, 0.7199], ["O", "4b", 0, 0.5, 0.175], ["O", "8c", 0.0646, 0.2476, 0.9023], ["O", "8c", 0.1106, 0.2046, 0.5552], ["O", "8c", 0.1114, 0.8142, 0.2365]]}}, "values": {"formation_energy_eV_per_atom": -1.842, "energy_above_hull_meV_per_atom": 45, "cohesive_energy_eV_per_atom": 5.21, "band_gap_eV": 2.82, "gap_is_direct": false, "least_direct_gap_eV": 2.83, "density_g_per_cm3": 4.65, "volume_Å3_per_atom": 16.5, "magnetic_order": "none", "formation_energy_with_spin_orbit_eV_per_atom": -1.81, "band_gap_with_spin_orbit_eV": 2.49, "least_direct_gap_with_spin_orbit_eV": 2.49, "dimensions_of_bonding": 3, "is_polar": true, "nearest_neighbours_Å": {"Mo–O": 1.72, "Bi–O": 2.42, "Ag–O": 2.44}, "neighbours": {"Ag": "8 O (4 at 2.44 and 4 at 2.76 Å)", "Bi": "8 O (4 at 2.42 and 4 at 2.43 Å) [BiO₈ square antiprism]", "Mo": "4 O (1 at 1.72, 2 at 1.75 and 1 at 1.87 Å) [MoO₄ tetrahedron]", "O1": "2 Mo at 1.87 Å (162° apart)", "O2": "1 Mo at 1.72 Å and 1 Ag at 2.44 Å (Mo–O–Ag 143°)", "O3": "1 Mo at 1.75 Å and 1 Bi at 2.42 Å (Mo–O–Bi 156°)", "O4": "1 Mo at 1.75 Å, 1 Bi at 2.43 Å (Mo–O–Bi 147°) and 1 Ag at 2.76 Å"}, "shortest_distances_of_other_pairs_Å": {"Ag–Bi": 3.36, "Mo–Mo": 3.7, "Ag–Mo": 3.95}, "lowest_mixture_of_other_formulas": [{"formula": "AgBiMo2O8", "space_group": "I-4", "share_of_atoms": 0.6, "formation_energy_eV_per_atom": -1.765, "structure_is_from": "OQMD"}, {"formula": "MoO3", "space_group": "P2_1/c", "share_of_atoms": 0.4, "formation_energy_eV_per_atom": -2.069, "structure_is_from": "the Materials Project"}], "energy_above_that_mixture_meV_per_atom": 45}, "notes_on_the_results": {"notes": ["Through its 8 O, Ag shares a face with 1 Bi, and corners with 8 Mo. Through its 8 O, Bi shares a face with 1 Ag, and corners with 8 Mo. Through its 4 O, Mo shares corners with 2 Ag, 2 Bi and 1 Mo (Mo–O–Mo 162°).", "The MoO₃ in the mixture lies 28 meV per atom below a measured form, which is in space group Pnma (COD 9014987).", "No moments survive from a start with parallel spins.", "The band gap is indirect, from the zone-boundary point k = (0.5, 0, 0.5) to a point near k = (0, 0, 0.64). The least direct gap lies at a point near k = (0, 0, 0.63). Here k is in the reciprocal axes of the conventional cell."]}, "run_times": {"relaxation_and_ground_state": ["The learned potential PET-MAD, first guess at the structure, which DFT may not use (20 atoms): 9 s on 4 vCPUs (Intel Xeon).", "r²SCAN single point, 3 runs (20 atoms): from 11 s (3×3×3 k-mesh) to 26 s (108 k-points) on 4 vCPUs (AMD EPYC), summing to 56 s.", "r²SCAN relaxation (20 atoms, 3×3×3 k-mesh, 8 steps): 27 s on 4 vCPUs (AMD EPYC).", "r²SCAN single point with band energies, 2 runs (20 atoms, 3×3×3 k-mesh): 11 s (bands at 45 k-points) and 12 s (bands at 35 k-points) on 16 vCPUs (AMD EPYC).", "r²SCAN+SOC single point with band energies, 2 runs (20 atoms, 3×3×3 k-mesh): 22 s (bands at 12 k-points) and 24 s (with a search for the band edges over many further k-points) on 16 vCPUs (AMD EPYC).", "Together these used 25 vCPU-minutes."]}}